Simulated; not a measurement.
{"film": "amorphous In–Sn oxide (In:Sn = 5:1)", "defect": "an oxygen vacancy", "series": "Oxygen vacancies in amorphous In–Sn oxide (In:Sn = 5:1), from site to site", "method": "Plane-wave PAW DFT in our DFT code, at the one k-point (¼, ¼, ¼) and at the film's own fixed lattice. r²SCAN found the structures, with the middle of a smooth cutoff at 330 eV in the searches and then at 540 eV. HSE06, DD-PBE0 and HISS are single points at those structures, at 510 eV. DD-PBE0 has 1/ε∞ = 0.242 of exact exchange, by the film's calculated ε∞, and HISS is a double range-separated hybrid. An even number of electrons was relaxed without spin, and then tested for a lower magnetic state in r²SCAN, but in the hybrids only at saddles with a narrow gap. \"HSE06, relaxed\" is no single point, but has each structure converged again in HSE06. At each charge DFT relaxed starting structures about the site, and for a full shell that stayed there a learned potential proposed more. The lowest form at the site was taken, which needn't be the lowest in the cell. Where hops were searched, it then settled, step by step, into any lower minimum that it reaches with its electrons kept, either over less than 0.2 eV or, if that minimum is no hop away, by a way no higher than its lowest hop. Values are for the settled form unless they say otherwise. A vacancy lies at that O site of the perfect film which is left over when all O are matched to those by the least movement, so it can move while trapped electrons stay on some of the same metals. An ionised one often settles at another site, and its main level then includes that move. Annealing, which wasn't done, would let an ionised one find lower sites and the glass close up further about it, and so raise its levels. Where no other start held two electrons, some moved metals or an O by 1 to 3 Å to make room for them, and how fast such a form arises is unknown. A formation energy has the Fermi level at the conduction edge, counts O from ½O₂ and H from ½H₂ at rest, and has Kumagai and Oba's correction for a charge's images. A level (q/q′) is the Fermi level at which those charges tie. Levels are counted from the same method's conduction edge in the perfect cell, with its atoms at rest, so a negative one is in the gap and a positive one in the band. That edge is at Γ, from a 2×2×2 mesh. Electrons that spread over more than a quarter of the atoms are the band's, and give no value. Atoms' shares and charges, lengths and harmonic wavenumbers are r²SCAN's. A free energy adds the ideal gas and three modes for each atom that comes or goes, and no other change in the film's vibrations or edges. To see whether the glass itself had relaxed, each full shell's form was undone, with any missing O put back in the best of up to 25 holes. A form one hop away wasn't, and may include such a gain. It's the end of one of the lowest few hops, and others may end lower. A metal counts as bonded to O and to H within 2.65 and 2.45 Å for In and 2.6 and 2.35 Å for Sn. A bond to O is broken or made if it passes that by 0.15 Å on both sides. Coordinates are in Å from the O, the vacant site, the H or the middle of two H.", "film's_making": "The film is modelled by 6 cubic and periodic cells of 155 atoms, with no surface and no hydrogen of their own. They're fully oxidised (In at +3, Sn at +4), so no cation dopes them, and they have no carriers. A learned potential cooled each from a melt, at 30 K/ps from 1,900 to 700 K, at no pressure. Its cations began mixed at random, and cells so small can't show whether they would separate. 3 more of this film's cells were dropped for beginning to crystallise. r²SCAN relaxed the cells to zero pressure, though a cube keeps a shear stress, mostly of 1 to 2 GPa, and aged them: it put a vacancy (neutral, and +2) or a proton at each O, or a hydride beside each metal atom, relaxed, undid that and relaxed again, and kept forms that were over 0.04 eV lower with no O–O or metal–metal bond. A wider search can still find lower ones. A sputtered or ALD film isn't made so, and its structure may differ.", "known_errors": "A random sample of defects was repeated, across some tens of amorphous oxides of In or Sn with various other cations. At the same structures, 34 r²SCAN levels differed in VASP by 0.03 eV, and 70 formation energies by 0.05 (root mean squares; 2 and 4% of the gap). From each method's conduction edge, 136 levels lay on average 0.53 eV higher in r²SCAN than in the RPA with G₀W₀'s edge, and 0.38 higher in HSE06 (20 and 14% of G₀W₀'s gap). DD-PBE0's and HISS's differed from the RPA's by 2 and 4% of it (root mean squares), though their gaps are 19 and 23% wider. None of those was a one-electron level, or that of a hydroxyl's own search. The following tests are of the same methods in amorphous In–Ga–Zn oxides, and not in this film. At 34 sites r²SCAN's search was repeated with twice the effort and another seed. Of their 60 forms, 49 kept their energy within 0.05 eV. Seven came out lower, by up to 0.4 eV (about 30% of r²SCAN's gap), and four higher, by up to 0.75. Forms in five compositions were relaxed again in cells eight times as large, in r²SCAN at the lower cutoff and with no new search. Some bare vacancies then gave their electrons to the band, and fell by 0.4 to 1.5 eV (30% of r²SCAN's gap or more), so the small cell can hold forms that a film wouldn't. They were all three neutral ones whose filled level lay within 0.3 eV of the conduction edge, three of 13 from there to 0.7, and seven of nine at +1 within 0.6, but none of 13 deeper forms. With electrons kept at the defect, 39 levels moved by 0.05 eV (root mean square; 4% of that gap), and 81 formation energies by 0.06, but 20 others, in which more than five atoms move over 0.5 Å, by 0.18 (15%). Where the ionised vacancy barely stays at its site, how far it settles depends on the search. ", "lab_check": "Nothing that this method gives for defects in this film has been checked against measurements. Against six measured amorphous oxides with Sn or Mg, HSE06's gaps were on average 31% too narrow, and HISS's and DD-PBE0's 12 and 15% off (root mean squares). What follows is of the same method in oxides of In, Ga and Zn alone. We found no measured thermodynamic level or formation energy of this defect in an amorphous film, so those and their trends with composition are unchecked. In crystalline ZnO, each method makes the vacancy deep, with no stable +1 charge, as is observed. Its filled level's depth there was 32% (1.0 eV) less than its absorption peak's energy in HSE06, which misses our bar of 0.8 eV, and 9 to 11% less in DD-PBE0 and HISS. With no bar set, 53 neutral vacancies' filled levels in amorphous InGaZnO₄ were compared with the mean optical depths of states in two sorts of transistor, which were put down to vacancies only by comparison with DFT. On average HSE06's were 17 and 31% too shallow, DD-PBE0's 36 and 13% too deep, and HISS's within 15%. HSE06's gap of amorphous InGaZnO₄ is 21% under measured ones, and DD-PBE0's and HISS's are 8 to 9% over.", "cell": {"atoms": "In50 Sn10 O95", "side_Å": 12.63, "film's_density_g/cm³": 6.92}, "site": "cell 1, site 142 (In4), an O that was chosen at random, apart from its cell's others", "that_O_in_the_perfect_film": {"its_metals_(and_how_many_O_each_has)": "In at 2.14 Å (5 O), In at 2.16 Å (6 O), In at 2.20 Å (6 O), In at 2.26 Å (6 O)", "Bader_charge_e": -1.29, "electron's_potential_energy_over_the_mean_at_O_eV": -0.17, "atoms_within_3.5_Å_xyz": "O 0.00 0.00 0.00; In -0.85 1.56 -1.19; In -0.08 -1.58 -1.47; In 2.06 0.06 0.77; In -1.21 0.29 1.89; O 0.84 0.63 2.47; O -1.16 2.28 0.86; O 1.45 -2.33 -0.06; O -1.66 0.04 -2.37; O -0.86 -2.02 2.00; O 1.07 2.43 -1.57; O 1.01 -0.47 -2.92; O -1.53 -2.81 -0.65; In 0.76 2.92 1.42; O 3.23 -0.29 -1.01"}, "cell's_gap_eV": {"r²SCAN": 0.79, "HSE06": 1.71, "DD-PBE0": 2.32, "HISS": 2.64, "HSE06, relaxed": 1.78}, "calculated_static_permittivity_in_the_correction": 17.0, "charges": [{"charge": "+2", "starting_structures": "27, of which 6 went to another place or bonding", "film's_change": {"furthest_move": "In by 0.74 Å", "move_over_0.5_Å": "3 In", "bonds_broken": "2 In–O", "bonds_made": "3 In–O"}, "atoms_within_3.5_Å_xyz": "In -0.88 1.60 -1.37; O -1.02 2.03 0.65; In -0.09 -1.77 -1.62; O 1.36 -2.06 -0.04; O 0.76 0.63 2.36; In 2.43 0.21 1.12; O -1.59 -0.10 -2.21; In -1.70 0.79 2.18; O -0.90 -2.08 1.99; O 1.05 2.39 -1.57; O 1.03 -0.50 -2.87; In 0.73 2.91 1.34; O -1.51 -2.86 -0.65; O 3.23 -0.18 -0.86", "formation_energy_eV": {"r²SCAN": 2.53, "HSE06": 2.53, "DD-PBE0": 3.09, "HISS": 3.7, "HSE06, relaxed": 2.51}, "of_which_the_images'_correction_in_r²SCAN_eV": 0.3, "a_lower_form_one_hop_away": {"hop": "the vacancy moves", "barrier_in_r²SCAN_eV": 0.33, "formation_energy_eV": {"r²SCAN": 0.54, "HSE06": 0.62, "DD-PBE0": 1.17, "HISS": 1.77, "HSE06, relaxed": 0.7}}}, {"charge": "+1", "starting_structures": "3, of which 3 gave electrons to the conduction band", "no_form": "r²SCAN found none here, and the hybrids weren't tried."}, {"charge": "0", "starting_structures": "35, of which 21 gave electrons to the conduction band", "trapped_electrons": {"of_the_highest_filled_level": "In with 3 O has 23% (and gains 0.77 e), In with 4 O has 9% (and gains 0.28 e)", "closest_of_those_metals": "In–In at 2.82 Å, against 3.25 in the perfect film"}, "film's_change": {"furthest_move": "In by 0.82 Å", "move_over_0.5_Å": "3 In and 1 O", "bonds_broken": "4 In–O", "bonds_made": "4 In–O"}, "atoms_within_3.5_Å_xyz": "In 0.02 -1.06 -0.82; In -0.93 1.58 -1.16; O 0.72 0.67 2.35; In 2.42 0.28 1.14; O -1.19 2.36 0.82; In -1.65 0.76 2.15; O 1.40 -2.52 -0.13; O 0.95 -0.55 -2.73; O -1.47 -2.50 -0.81; O -0.81 -2.15 1.98; O 1.01 2.43 -1.53; O -1.82 0.23 -2.45; O 3.20 -0.22 -0.82; In 0.75 2.95 1.36", "trapped_electrons'_Kohn–Sham_level_eV": {"r²SCAN": -0.21, "HSE06": -0.64, "DD-PBE0": -1.22, "HISS": -1.09, "HSE06, relaxed": -0.66}, "formation_energy_eV": {"r²SCAN": 3.91, "HSE06": 3.72, "DD-PBE0": 3.73, "HISS": 4.3, "HSE06, relaxed": 3.68}}], "level_(+2/0)_from_the_conduction_edge_eV": {"r²SCAN": 0.69, "HSE06": 0.59, "DD-PBE0": 0.32, "HISS": 0.3, "HSE06, relaxed": 0.58}, "that_level_with_the_lower_forms_one_hop_away_eV": {"r²SCAN": 1.69, "HSE06": 1.55, "DD-PBE0": 1.28, "HISS": 1.27, "HSE06, relaxed": 1.49}, "stable_charge_at_the_conduction_edge,_before_any_hop": {"r²SCAN": "+2", "HSE06": "+2", "DD-PBE0": "+2", "HISS": "+2", "HSE06, relaxed": "+2"}, "those_methods_agree_on_it": true, "notes": ["At charge 0, in r²SCAN, the highest filled level lies over the conduction edge or within 0.3 eV of it, so in a larger cell the band may take its electrons.", "At charge 0, r²SCAN's search found a way under 0.2 eV high on which it gives electrons to the conduction band."], "note_on_the_runs": "A run of rough relaxations has up to four, with the time of all and the steps of the longest.", "run_times": ["rough r²SCAN relaxations of a search, in our DFT code, 29 runs (154 to 155 atoms): 95 to 1,751 s each on 4 vCPUs (AMD EPYC, Intel Xeon).", "relaxations with a learned potential, and not DFT, 2 runs (154 atoms): 6 to 11 s each on one shared H100.", "r²SCAN relaxation and single point, in our DFT code, 4 runs (154 to 155 atoms): 159 to 303 s each on 8 vCPUs (AMD EPYC, Intel Xeon).", "single points in HSE06, DD-PBE0, HISS, with the search for lower states, in our DFT code, 2 runs (154 atoms): 878 to 1,549 s each on 16 vCPUs (Intel Xeon).", "HSE06 relaxation and single point, in our DFT code, 2 runs (154 atoms): 418 to 425 s each on 16 vCPUs (AMD EPYC).", "the molecule O₂ in each method, in our DFT code (2 atoms): 290 s on 8 vCPUs (AMD EPYC).", "r²SCAN force constants by finite differences, in our DFT code (155 atoms): 235 s on 8 vCPUs (AMD EPYC).", "single points in HSE06, DD-PBE0, HISS, with the search for lower states, in our DFT code (155 atoms): 49 s on one H100.", "HSE06 relaxation and single point, in our DFT code (155 atoms): 20 s on one H100.", "single points in r²SCAN, HSE06, DD-PBE0, HISS, with the search for lower states, in our DFT code (155 atoms): 1,878 s on 32 vCPUs (AMD EPYC).", "single points in HSE06, with the search for lower states, in our DFT code (155 atoms): 1,528 s on 32 vCPUs (Intel Xeon)."]}